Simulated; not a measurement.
{"formula": "PrIrP", "space_group": "I4_1md", "property": "surface energy and work function", "of": {"face": "(0 0 1)", "terminations": ["P, with Ir at 1.17 Å beneath it as cut", "Pr, with Ir at 1.26 Å beneath it as cut"]}, "method": {"name": "r²SCAN on a slab", "program": "our DFT code", "known_error": "In our r²SCAN tests, work functions were 0.2 eV too low on average and up to 0.7 (37 faces of 16 crystals), and five elements' mean surface energies within 21% of measurement; compounds' are untested."}, "notes": ["The surface stress is rough: in our test on one face of a metal, it went from 0.8 to 1.9 N/m with the mesh and the thickness.", "The cut breaks 23.4 Pr–P (3.13 Å), 11.7 Pr–Ir (3.08 Å) and 5.8 Ir–P (2.38 Å) bonds per nm², for the two new faces together.", "The slab's two sides differ, so its energy and stress are their means, and any pair of numbers is in the order of the terminations.", "The slab is bare and stoichiometric. A learned potential (PET-OMat) chose its cut and starting positions, from which r²SCAN relaxed it, with its middle held. A reconstruction may have been missed, and no other thickness was tried.", "The values leave out spin–orbit coupling.", "The remaining notes are on the crystal's structure and ground state.", "A real form can lie above another if it is made at high pressure or temperature. DFT can also misrank two forms, as r²SCAN puts rutile above anatase, and hcp Co above bcc.", "Pr is calculated as trivalent, with its 4f electrons held in the core, so their moment and levels are left out. Its PAW file is pslibrary's, regenerated with an added f projector that was set by agreement with VASP.", "The ground state's values with spin–orbit coupling are our DFT code's without it, plus the changes that VASP finds in r²SCAN, since our DFT code can't add it with our PAW files that hold 4f electrons in the core."], "caution": "The crystal's structure or ground state is in some doubt; see the notes after the results.", "structure": {"cell": {"a": 4.136, "c": 14.181}, "sites": [["Pr", "4a", 0, 0, 0], ["Ir", "4a", 0, 0, 0.4114], ["P", "4a", 0, 0, 0.5792]], "relaxed_in": "r²SCAN", "starting_structure": "a calculated one from the Materials Project", "slab": {"atoms": 12, "thickness_A": 14.2, "surface_cell": {"a": 4.14, "b": 4.14, "gamma": 90.0}}}, "values": {"mean_surface_energy_J_per_m2": 1.69, "work_function_eV": [5.36, 2.37], "mean_tensile_surface_stress_averaged_over_directions_N_per_m": 0.1, "outer_atoms_move_out_from_slab_middle_A": [{"P": -0.32}, {"Pr": -0.28}]}, "ground_state": {"method": "r²SCAN", "program": "our DFT code", "energy_above_hull_meV_per_atom": 58, "magnetic_order_without_4f_moments": "none"}, "notes_on_the_results": {"notes": ["Another cut of this face gives 1.67 J/m², as the mean of its two sides.", "The remaining notes are on the crystal's structure and ground state.", "The crystal lies 58 meV per atom above another structure of this formula, one from Alexandria in space group P2_13."]}, "run_times": {"this_property": ["The learned potential PET-OMat, first guess at the structure, which DFT may not use (6 atoms): 11 s on 4 vCPUs (AMD EPYC).", "The learned potential PET-OMat, screening and relaxations of candidate slabs, 3 runs (at most 112 atoms): from 23 s (1 face) to 2.6 min (12 faces) on 16 vCPUs (AMD EPYC), summing to 3.6 min.", "Our DFT code, r²SCAN relaxation in a fixed cell, 4 runs (cell with vacuum): from 20 s (12 atoms, 81 k-points, 5 steps) to 66 s (24 atoms, 45 k-points, 6 steps) on 16 vCPUs (AMD EPYC), summing to 2.9 min.", "Our DFT code, r²SCAN single point, 5 runs: from 22 s (12 atoms, 10×10×10 k-mesh) to 67 s (24 atoms, 112 k-points, cell with vacuum) on 16 vCPUs (AMD EPYC), summing to 3.5 min.", "Our DFT code, r²SCAN single point, 3 runs (6 atoms): from 67 s (1,960 k-points) to 2.2 min (1,904 k-points) on 4 vCPUs (AMD EPYC), summing to 5.3 min.", "Together these used 3.0 vCPU-hours.", "These runs were for 4 cuts of its faces together."]}}